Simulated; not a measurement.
{"molecule": "Sb(OH)(OiPr)2", "what": "The cross section and rate for the ionisation of hydroxodiisopropoxoantimony by electrons, with its polarisability, in the gas", "formula": "C6H15O3Sb", "ligands": {"OH": "hydroxo", "OiPr": "isopropoxo"}, "about": "Each species is calculated as one molecule in vacuum, in its lowest form found. Molecules are chosen to fill series, and some have never been made.", "series": ["The ions of M(OH)(OiPr)2, in the gas"], "method": {"structure": "The lowest form found of the neutral, a singlet, from starts that the learned potential OrbMol-v2 proposed. It was relaxed in ωB97X-D3(BJ), in PySCF.", "cross_section": "The binary-encounter-Bethe (BEB) model of Kim and Rudd (Phys. Rev. A 50, 3954), a formula with no fitted constant, on the binding and kinetic energies of Hartree–Fock orbitals from PySCF 2.15.1. Those are in def2-TZVP. The level with the largest share (77%) of the orbital that ωB97X-D3(BJ)'s ion lacks is moved to ωB97M-V's vertical ionisation energy, as is any that lies above that, and the others keep Hartree–Fock's energies, which are often too deep. The rates depend strongly on those levels, so they're rougher than the peak. It's the total over all the ions that a collision gives, but leaves out excitation followed by autoionisation. Orbitals of like energies are listed together. Atoms beyond Ne have that basis uncontracted, and SBKJC core potentials, after Huo and Kim (Chem. Phys. Lett. 319, 576). Ionisation from those cores is left out.", "on_G₀W₀'s_levels": "The same sum, on ωB97X-D3(BJ)'s orbitals in that basis, with their binding energies from PySCF's G₀W₀ (density-fitted, by analytic continuation), and with no level moved. Each estimates a band of the photoelectron spectrum, without spin–orbit coupling, though beyond about 20 eV a real band often breaks up into satellites. Levels that DFT puts deeper than 40 eV only keep DFT's energies, and are marked so. A level's make-up is Löwdin's, in the free atoms' orbitals.", "dipole_and_polarisability": "ωB97M-V without its VV10 term, in PySCF, with all electrons in x2c-TZVPPall and diffuse functions. The polarisability is the electronic part alone, from the dipole in small static fields."}, "checks_against_measurements": ["On 13 measured peak cross sections of main-group molecules (etchants, CO2 and halides of Si, Ga, Ge and Sn), BEB on Hartree–Fock's levels is off by a mean of 1.54 Å² (20.6%), and it misses the limits that were set beforehand (20% in values, 50% in their differences, and 85% of those with the right sign). Its mean signed error is -9.8%, and its largest is 3.71 Å². Its differences between related molecules are 38% off, and 10 of the 11 that are clearly not zero have the right sign. On those 13, BEB on G₀W₀'s levels is off by 22.7%, and misses the limits too. On 7 more (alcohols, oxides of nitrogen and C2H2), which are too few to judge, the two are off by 12.5% and 20.6%, or 16.1% and 19.5% with a rough value for SiMe4.", "The rates, and the cross sections away from the peak, aren't checked.", "On 240 measured photoelectron bands up to 20 eV, of 50 small closed-shell molecules with no metal (matched in order), G₀W₀ is off by a mean of 0.24 eV (1.6%) and at most 1.0 eV, which passes the limit of 3% that was set beforehand. On 58 measured first bands of closed shells, many with heavy atoms, G₀W₀ is off by a mean of 0.15 eV (1.3%) and at most 0.5 eV, which passes the limit of 3% that was set beforehand. Radicals' aren't checked.", "On 16 measured polarisabilities (of hydrides, halides, three metallocenes and OsO4), ωB97M-V is off by a mean of 0.31 Å³ (3.6%), which passes the limit of 6% that was set beforehand, as do its trends. It had no case like this one, so this counts as unchecked."], "vertical_ionisation_energy_eV": {"ωB97M-V": 9.55, "PBE0-D3(BJ)": 9.21, "r²SCAN-D4": 8.93, "B2GP-PLYP-D3(BJ)": 9.65}, "Hartree–Fock_orbitals_[binding_eV,kinetic_eV,electrons]": [[10.5, 34.4, 2, "moved to the ionisation energy"], [11.9, 49.6, 4], [12.0, 48.7, 2], [12.8, 39.8, 2], [13.6, 47.0, 2], [13.7, 43.1, 4], [13.9, 39.1, 2], [14.3, 36.7, 4], [14.6, 28.8, 4], [14.8, 38.0, 2], [15.6, 37.9, 2], [16.3, 35.6, 4], [16.8, 34.0, 4], [17.9, 35.5, 2], [18.3, 41.6, 2], [20.3, 33.7, 2], [21.7, 38.0, 4], [25.4, 35.1, 4], [28.2, 39.9, 4], [35.7, 70.3, 4], [36.6, 64.7, 2], [305.8, 436.0, 12], [559.0, 794.5, 6]], "BEB_cross_section_Å²": {"10 eV": 0.0618, "12 eV": 0.367, "15 eV": 1.88, "20 eV": 6.66, "30 eV": 14.4, "50 eV": 21.4, "70 eV": 23.3, "100 eV": 23.2, "200 eV": 18.9, "500 eV": 11.3, "1000 eV": 6.87}, "its_peak": {"eV": 81, "Å²": 23.5}, "BEB_rate_coefficient_for_Maxwellian_electrons_m³_per_s": {"kT = 2 eV": {"value": 3.2e-16, "with_the_methods'_highest_and_lowest_ionisation_energies": [3.1e-16, 4e-16]}, "kT = 3 eV": {"value": 3.1e-15, "with_the_methods'_highest_and_lowest_ionisation_energies": [3e-15, 3.4e-15]}, "kT = 5 eV": {"value": 2.4e-14, "with_the_methods'_highest_and_lowest_ionisation_energies": [2.3e-14, 2.5e-14]}, "kT = 10 eV": {"value": 1.4e-13, "with_the_methods'_highest_and_lowest_ionisation_energies": [1.4e-13, 1.4e-13]}}, "on_G₀W₀'s_levels": {"G₀W₀_levels_[binding_eV,kinetic_eV,electrons,make-up]": [[9.8, 45.8, 2, "50% O 2p"], [10.2, 58.2, 2, "72% O 2p"], [10.7, 50.9, 4, "56% O 2p, 20% C 2p"], [11.7, 49.1, 2, "58% O 2p, 20% C 2p"], [12.1, 46.7, 2, "57% O 2p"], [12.6, 41.8, 4, "40% C 2p, 30% O 2p"], [12.9, 35.6, 2, "53% C 2p, 31% H 1s"], [13.2, 37.1, 4, "42% C 2p, 26% O 2p"], [13.7, 30.1, 2, "55% C 2p, 34% H 1s"], [13.7, 36.0, 2, "44% C 2p, 25% H 1s"], [14.0, 28.0, 2, "59% C 2p, 37% H 1s"], [14.4, 36.8, 2, "39% C 2p, 24% H 1s"], [14.9, 34.1, 4, "58% C 2p"], [15.5, 32.9, 4, "56% C 2p"], [16.4, 36.6, 2, "39% C 2p, 35% O 2p"], [16.7, 40.0, 2, "47% O 2p, 24% C 2p"], [18.4, 34.9, 2, "31% C 2p, 20% H 1s"], [19.3, 39.5, 2, "27% H 1s, 26% C 2s"], [19.6, 36.5, 2, "32% O 2p, 21% Sb 5s"], [22.5, 35.9, 4, "48% C 2s, 32% H 1s"], [24.5, 41.4, 4, "52% C 2s, 21% H 1s"], [30.1, 70.3, 4, "68% O 2s"], [30.8, 63.4, 2, "62% O 2s"], [279.8, 435.5, 12, "99% C 1s", "DFT's"], [522.6, 793.9, 6, "100% O 1s", "DFT's"]], "BEB_cross_section_Å²": {"10 eV": 0.0186, "12 eV": 0.637, "15 eV": 3.07, "20 eV": 8.94, "30 eV": 17.7, "50 eV": 25.2, "70 eV": 26.9, "100 eV": 26.5, "200 eV": 21.3, "500 eV": 12.6, "1000 eV": 7.66}, "its_peak": {"eV": 77, "Å²": 27.0}, "BEB_rate_coefficient_for_Maxwellian_electrons_m³_per_s": {"kT = 2 eV": 4.7e-16, "kT = 3 eV": 4.4e-15, "kT = 5 eV": 3.1e-14, "kT = 10 eV": 1.8e-13}, "agreement": "Its first level, at 9.82 eV, is 3% above ωB97M-V's vertical ionisation energy. Its peak is 15% above that on Hartree–Fock's levels, and its rate at kT = 3 eV is 43% above theirs."}, "in_ωB97M-V": {"dipole_moment_D": 1.84, "mean_polarisability_Å³": 18.8}, "atoms_in_ωB97X-D3(BJ)_Å": "Sb 0.000 0.000 0.000; O 1.211 -0.971 -1.168; H 1.705 -0.354 -1.726; C -1.518 -0.615 -3.439; C -1.336 0.621 -2.565; C -2.331 1.726 -2.895; O -1.509 0.258 -1.190; H -1.392 -0.363 -4.504; H -0.779 -1.385 -3.170; H -2.527 -1.033 -3.295; H -0.313 1.017 -2.713; H -3.360 1.368 -2.736; H -2.229 2.043 -3.945; H -2.167 2.603 -2.250; C 0.693 3.901 -1.260; C 0.296 2.919 -0.165; C 0.709 3.394 1.224; O 0.916 1.663 -0.458; H 0.230 4.886 -1.091; H 0.373 3.529 -2.245; H 1.787 4.026 -1.275; H -0.806 2.801 -0.191; H 1.803 3.507 1.274; H 0.242 4.362 1.467; H 0.404 2.667 1.995", "run_times": ["ωB97X-D3(BJ) relaxations of a neutral species, with its vibrations, and its single points in four functionals and with spin–orbit coupling, and its ions at that structure, its Hartree–Fock orbitals and its dipole in small fields, in PySCF (25 atoms): 1,340 s on 16 vCPUs (Intel Xeon).", "ωB97X-D3(BJ) single points of a neutral and its cation, with the neutral's Hartree–Fock orbitals and G0W0 levels, in PySCF (25 atoms): 224 s on 16 vCPUs (AMD EPYC)."]}